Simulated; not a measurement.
{"fragment": "SiHI2", "formula": "SiHI2", "covered_by": "Ti*, 24 in the cell, or 17.6 a nm²", "face": "C54-TiSi₂(111)", "about": "Part of a network of reactions for the thermal atomic layer deposition of TiSi2 on itself. The slab was cut from the crystal at rev-vdW-DF2's lattice (a = 4.805, b = 8.267, c = 8.541 Å), and is 6.9 Å thick, with its lowest 42% of atoms held and Si outermost. In rev-vdW-DF2 it had the lowest surface energy of 26 endings of 9 low-index faces that aren't polar, each in its smallest cell, at chemical potentials midway between those of the film's equilibria with its two neighbouring solids. In rev-vdW-DF2's tests of this slab with Cl, CO and an adatom, a finer k-mesh than the energies' moved an energy of adsorption by up to 0.01 eV (1.1%), a wider cell (where the site was the same) by 0.006 eV (0.5%), and more held layers by 0.04 eV (3.5%), where the percentages are of those energies' mean size. The film is taken to be this form of the crystal, though it may grow in another, or be amorphous.", "method": "Plane-wave PAW DFT in our DFT code. rev-vdW-DF2 made the structures and vibrations, from starts that learned potentials proposed, and r²SCAN+rVV10, optB88-vdW and RPBE are single points on those structures. optB88-vdW is close kin to rev-vdW-DF2, so their agreement shows little. RPBE has no dispersion, so it binds large fragments too weakly, to the slab and to each other. A star marks what is adsorbed. Energies are electronic, with no zero-point energy unless they say so. PET-MAD ran with D3 dispersion. The slab is Ti24Si48, with its lowest 30 atoms held, in a cell of 1.36 nm² by 25 Å, with a dipole correction. Its k-mesh is 2×2 shifted for structures and 3×3 for energies, which are extrapolated from a Gaussian smearing of 0.2 eV. Each energy had a search for lower electronic states. rev-vdW-DF2's also tested for a magnet, and the other methods have spin only where it found one. In a bond or a structure the slab's atoms are marked (s) and the layer's (l), and z is from the slab's highest atom under the layer alone. Atoms count as bonded within 1.22 times the sum of their covalent radii plus 0.1 Å, and hollows of different stacking aren't told apart. The layer serves as the surface. Its atoms stay near their places in the lowest arrangement found in which all touch the slab, and none of the slab's moves by over about 1.8 Å. Each energy is taken against that layer alone. Whatever the equation names is added to the whole layer. Whether such a layer would form, or last at a process's temperature, isn't tested here.", "the_layer_alone_in_rev-vdW-DF2": {"copies_by_their_bonds": {"Ti to 2 Si": 6, "Ti to 1 Si": 6, "Ti to 4 Si and 2 Ti": 6, "Ti to 3 Si and 1 Ti": 6}, "contacts_of_bonding_length_between_copies": {"Ti–Ti": 78}, "it_rebuilds_the_face": "It moves atoms of the slab by up to about 0.9 Å."}, "known_errors": ["Against 9 binding energies of H, O and small molecules on Ru, Rh and Ir, derived from measurements, the mean absolute error was 0.33 eV (29% of the mean size) in rev-vdW-DF2, 0.49 (43%) in r²SCAN+rVV10, 0.33 (29%) in optB88-vdW and 0.29 (25%) in RPBE. In rev-vdW-DF2, all of them were too strong. RPBE's error is mostly that of NH₃ and two alkanes, which it binds too weakly or not at all. In rev-vdW-DF2, 7 differences between them of over 0.2 eV (0.61 on average) were 25% off, and 100% had the right sign. So rev-vdW-DF2 missed our pass mark (0.2 eV and 25%, with differences under 50% off and 85% right in sign). Trends between faces are barely tested. No measured case had a halogen, a precursor or a large ligand, or was on Mo or a compound.", "That check is of clean faces. Among spectators only two values were checked, water's binding among O on Ru and CO's barrier to burning among O on Rh (with 0.44 of a layer, against the measured 0.5), and the mean absolute error was 0.18 eV (20% of the mean size) in rev-vdW-DF2, 0.33 (37%) in r²SCAN+rVV10, 0.18 (21%) in optB88-vdW and 0.27 (30%) in RPBE. These are too few for a pass.", "A lower arrangement may exist. A fragment that is no step's reactant has seldom had such a start.", "Of 161 random states and tops on covered faces, a search twice as long from another seed found one lower by over 0.1 eV for 29 (18%), by 1.12 eV at most, and only a higher one for 25. It found one for 1 of the 2 that had none.", "In 14 random cases with no spin in the narrower cells, VASP's r²SCAN+rVV10 gave the saddles' heights over their two ends within 0.008 eV of this program's on average (1.0% of their mean size), and 0.04 eV at worst."], "search": "The learned potential PET-MAD relaxed 112 starts. Another learned potential relaxed the lowest again, with more starts. DFT relaxed 2 of the proposed structures.", "outcome": "No minimum was found in which it and the layer both stay whole. In rev-vdW-DF2 the lowest of the starts that broke gave H* + 2 I* + Si*.", "run_times": ["a search for a fragment's layers with the learned potential PET-MAD (104 atoms): 3,936 s on 16 vCPUs (AMD EPYC).", "anneals by molecular dynamics, and relaxations with a learned potential, and not DFT (96 atoms): 111 s on one shared H100.", "relaxations with a learned potential, and not DFT, 2 runs (96 to 100 atoms): 1 to 27 s each on one shared H100.", "rev-vdW-DF2 relaxation of a slab in our DFT code, 6 runs (96 to 100 atoms): 233 to 916 s each on 16 vCPUs (AMD EPYC, Intel Xeon).", "rev-vdW-DF2 single point on a slab in our DFT code, with a search for lower electronic states, 3 runs (96 atoms): 204 to 1,617 s each on 16 vCPUs (AMD EPYC, Intel Xeon).", "a search for a fragment's poses with the learned potential PET-MAD (100 atoms): 436 s on 16 vCPUs (Intel Xeon).", "r²SCAN+rVV10 single point on a slab in our DFT code, with a search for lower electronic states (96 atoms): 794 s on 16 vCPUs (Intel Xeon).", "optB88-vdW single point on a slab in our DFT code, with a search for lower electronic states (96 atoms): 272 s on 16 vCPUs (AMD EPYC).", "RPBE single point on a slab in our DFT code, with a search for lower electronic states (96 atoms): 392 s on 16 vCPUs (Intel Xeon)."]}